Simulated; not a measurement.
{"formula": "SrCaZn2Sn2", "space_group": "P-3m1", "property": "orbital make-up of the electronic states", "method": {"name": "r²SCAN, with Löwdin's projections of the states", "program": "our DFT code", "known_error": "In our tests on 61 crystals, our DFT code and VASP agreed within 0.05 eV on a centre and 1 point on a share nine times in ten, but another choice of orbitals often changes a share by 10 to 60% of itself, and typically moves a centre by 0.1 eV, or by 0.3 for an early metal's d and 0.7 for a metal's p."}, "notes": ["Our DFT code projects the states on free atoms' orbitals, made orthogonal by Löwdin's method, and our own script averages over energy, so counts and shares are approximate.", "A shell's centre is the mean energy of the middle 80% of its filled states, over all its element's atoms, and its marks are the means around their 10% and 90% points. Its count includes its share of the bonds, so a formally empty shell has one too.", "In our tests against measurement (in arXiv:1505.05245 and arXiv:2007.11150), r²SCAN put the d states of Zn and Cd 1.6 to 3.2 eV too high.", "Energies are from the Fermi level, and states are counted down to −17 eV. A shell may have gaps between its marks, so its centre is a mean and needn't be a level. Weight in a distant band can pull a mark far out, and the centre too.", "Densities of states are of both spins, and are converged to about 5%, except beside narrow peaks and in dips. Those at the Fermi level are averaged over about 0.1 eV, so beside a steep edge they take in its tail.", "The rest of the states lies in shells that aren't named, such as most elements' outer s, or in no orbital, as between the atoms. Most metals' empty p shells aren't projected on, so their neighbours' counts and shares take in part of that weight.", "The empty d shells of Sr and Ca are projected on for the shares, and not for the counts.", "The d shells of Sr and Ca are wide enough to take in part of the neighbours' states, so their weight at the Fermi level can be too high.", "These states are calculated without spin–orbit coupling, which would split Sn 5p."], "values": {"filled_shells": {"Zn 3d": {"electrons_per_atom": 10.0, "centre_eV": -7.94, "lower_mark_eV": -8.2, "upper_mark_eV": -7.7}, "Sn 5s": {"electrons_per_atom": 1.7, "centre_eV": -7.8, "lower_mark_eV": -9.1, "upper_mark_eV": -4.0}, "Sn 5p": {"electrons_per_atom": 4.3, "centre_eV": -2.33, "lower_mark_eV": -5.1, "upper_mark_eV": -0.9}}, "states_at_the_fermi_level_per_eV_per_atom": 0.1, "mean_states_per_eV_per_atom_in_ranges_from_the_fermi_level": {"−1.5 to 0 eV": 0.34, "−0.3 to 0 eV": 0.044, "0 to 0.3 eV": 0.38, "0 to 1.5 eV": 0.43}, "shares_at_the_fermi_level_percent": {"Ca 3d": 31, "Sn 5p": 20, "Sr 4d": 19, "Sn 5s": 1, "Zn 3d": 1, "the rest": 29}, "states_at_the_fermi_level_per_eV_per_atom_of_its_element": {"Sr 4d": 0.11, "Ca 3d": 0.19, "Zn 3d": 0.002, "Sn 5s": 0.003, "Sn 5p": 0.059}}, "structure": {"cell": {"a": 4.578, "c": 8.783}, "sites": [["Sr", "1a", 0, 0, 0], ["Ca", "1b", 0, 0, 0.5], ["Zn", "2d", "1/3", "2/3", 0.2745], ["Sn", "2d", "1/3", "2/3", 0.7394]], "relaxed_in": "r²SCAN", "starting_structure": "a calculated one from the Open Quantum Materials Database"}, "ground_state": {"method": "r²SCAN", "program": "our DFT code", "energy_above_hull_meV_per_atom": 10, "magnetic_order": "none"}, "notes_on_the_results": {"notes": ["Within 1.5 eV of the Fermi level the density of states, per eV and atom and averaged over about 0.1 eV, is highest (0.79) at −1.05 eV. It stays above half of that from −2.83 to −0.83 eV, which reaches beyond those 1.5 eV. Within 1.5 eV of the Fermi level it is lowest (0.039) at −0.15 eV.", "The remaining notes are on the crystal's structure and ground state.", "The crystal's relaxation began in space group P3m1 with 6 atoms in the primitive cell, and ended within 0.03 Å of the higher symmetry of space group P-3m1."]}, "run_times": {"this_property": ["Our DFT code, r²SCAN single point with density of states, 2 runs (6 atoms, 324 k-points, 2,312-point k-mesh for the density of states): 11 s each on 16 vCPUs (AMD EPYC).", "Of these, the runs added for the analysis of the shells (methods run: r²SCAN) used 2.9 vCPU-minutes.", "Of these, the runs added for the analysis of the Fermi level (methods run: r²SCAN) used 2.9 vCPU-minutes.", "A calculation may also rest on runs that weren't added for it."]}}